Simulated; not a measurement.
{"formula": "YbPt", "space_group": "Pnma", "property": "magnetic moments under pressure", "method": {"name": "r²SCAN, from cells of slightly less and more volume with the shape and atoms relaxed, at 0 K", "program": "dft", "known_error": "In our tests of r²SCAN on three strongly magnetic metals, the net moment's fall with pressure was within 12% of the measured one in two of them, but three times too small in YFe₂, and in 29 crystals whose d ln m/d ln V was 1 or more, another meta-GGA found no magnetic order in half, and typically differed by a factor of two in the rest."}, "notes": ["The values leave out spin–orbit coupling.", "The remaining notes are on the crystal's structure and ground state.", "A real form can lie above another if it is made at high pressure or temperature. DFT can also misrank two forms, as r²SCAN puts rutile above anatase, and hcp Co above bcc.", "r²SCAN binds trivalent Yb too weakly, by about 0.6 eV for each Yb atom beyond its usual error, and divalent YbCl₂ by 0.4, in our tests against measurement. It also puts Yb's filled 4f levels too high, which narrows the gap of a compound of divalent Yb or closes it.", "r²SCAN can give a metal moments that are too large, or that the real one lacks, and can choose the wrong order."], "caution": "The crystal's structure or ground state is in some doubt; see the notes after the results.", "structure": {"cell": {"a": 7.158, "b": 4.333, "c": 5.603}, "sites": [["Yb", "4c", 0.1807, 0.25, 0.1364], ["Pt", "4c", 0.0412, 0.25, 0.6508]], "relaxed_in": "r²SCAN", "starting_structure": "a measured one from the Crystallography Open Database"}, "values": {"log_moment_slope_with_log_volume": -0.49, "hydrostatic_bulk_modulus_GPa": 93.1}, "ground_state": {"method": "r²SCAN", "program": "dft", "energy_above_hull_meV_per_atom": 7, "magnetic_order": "antiferromagnetic", "kind_of_order_is_decided_in_this_method": false}, "notes_on_the_results": {"notes": ["With 2% less and more volume (steps of 0.02 in ln V), and the shape and atoms relaxed, in the same magnetic order, the pressure changes by +1.94 and −1.78 GPa, which is a bulk modulus of 93.1 GPa. Each 1% of volume changes a by 0.52%, b by 0.16% and c by 0.32%.", "The integral of the spin density's size, which is 0.22 μB per atom, changes by +0.91% when squeezed and by −1.06% when stretched, so d ln m/d ln V is −0.49.", "The remaining notes are on the crystal's structure and ground state.", "Its volume ends 5% larger than in the measured structure from which it began, which is beyond the usual error.", "The crystal lies 7 meV per atom above another structure of this formula, one built by analogy with a form of CePt, in space group Cmcm.", "The magnetic order is undecided, since the lowest states are too close to rank with confidence.", "Spin–orbit coupling takes the ground state's largest spin moment from 0.41 to 0.28 μB."]}, "run_times": {"this_property": ["r²SCAN relaxation in a fixed cell, 7 runs (16 atoms, 240 k-points, spin-polarised): from 5.0 min (1 step) to 11 min (5 steps) on 16 vCPUs, summing to 60 min."]}}